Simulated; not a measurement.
{"formula": "BaAgP", "space_group": "Cmcm", "property": "Bader charges", "method": {"name": "r²SCAN+rVV10, with Bader's analysis of the density", "program": "our DFT code", "known_error": "In our tests on over 100 crystals, our DFT code's and VASP's mean charges of an element differed by 0.01 e in the median, and by about 0.3 e at most, in perchlorates, where our DFT code's match a calculation with all the electrons."}, "notes": ["A Bader charge is not an oxidation state: in a salt it's usually smaller, and in an alloy it also counts how the atoms share the space.", "Our own script averages the atoms' charges, and gives any maximum of the density on a bond between two like atoms of a non-metal or metalloid to those atoms."], "caution": "The crystal's structure or ground state is in some doubt; see the notes after the results.", "values": {"mean_charges_e": {"Ba": 1.34, "Ag": -0.13, "P": -1.2}, "mean_basin_volumes_Å3": {"Ba": 26.8, "Ag": 24.8, "P": 29.9}}, "structure": {"cell": {"a": 6.38, "b": 8.108, "c": 6.297}, "sites": [["Ba", "4c", 0, 0.3605, 0.25], ["Ag", "4a", 0, 0, 0], ["P", "4c", 0, 0.7697, 0.25]], "relaxed_in": "r²SCAN+rVV10", "starting_structure": "a calculated one from the Alexandria database"}, "ground_state": {"method": "r²SCAN+rVV10", "program": "our DFT code", "energy_above_hull_meV_per_atom": 94, "magnetic_order": "none"}, "notes_on_the_results": {"notes": ["The remaining notes are on the crystal's structure and ground state.", "The crystal lies 94 meV per atom above another structure of this formula, a measured one (COD 7209317) in space group P6_3/mmc.", "In r²SCAN+rVV10, a gap as narrow as this crystal's is often half the real one, or less."]}, "run_times": {"this_property": ["Our DFT code, r²SCAN+rVV10 single point with Bader charges (6 atoms, 216 k-points): 27 s on 4 vCPUs (Intel Xeon)."]}}